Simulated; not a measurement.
{"formula": "SnS2", "space_group": "R-3m", "property": "infrared spectrum", "method": {"name": "r²SCAN+rVV10, from the harmonic vibrations at Γ and the Born charges, with the response to a field in r²SCAN", "program": "dft", "known_error": "In our tests of r²SCAN on 200 measured infrared and Raman lines of 41 crystals, half of the frequencies were within 1.6% and nine in ten within 7%, soft ones worst, but no intensity was compared with a measurement."}, "notes": ["By symmetry, the optical modes are 3A1g + 3Eg, seen in Raman spectra alone; and 2A2u + 2Eu, seen in infrared spectra alone.", "Only a few kinds of bond are examined in naming a mode's motion, so it may also stretch others.", "The lines are at their harmonic, transverse frequencies. Stability away from Γ wasn't calculated. Intensities are areas, averaged over directions and for a mole of the formula as it's written. A relative one has the largest as 100, and is null where symmetry forbids the line. Brackets give the direction of the field that is absorbed. Only the main shares of the kinetic energy are given.", "The values leave out spin–orbit coupling.", "The remaining notes are on the crystal's structure and ground state.", "A crystal with this formula and space group has been made, but this one began from another, predicted structure, and needn't have the same arrangement of atoms.", "The gap in r²SCAN+rVV10 is typically 20 to 30% too narrow, by our tests."], "structure": {"cell": {"a": 3.661, "c": 35.928}, "sites": [["Sn", "6c", 0, 0, 0.0829], ["S", "6c", 0, 0, 0.2097], ["S", "6c", 0, 0, 0.3755]], "relaxed_in": "r²SCAN+rVV10", "starting_structure": "a calculated one from the Open Quantum Materials Database"}, "values": {"infrared_active_lines": 4, "strongest_line_cm-1": 209, "its_intensity_km_per_mol": 1111, "total_intensity_km_per_mol": 1184, "highest_polar_longitudinal_frequency_cm-1": 359, "lines": [{"frequency_cm-1": 26, "symmetry": "Eg", "relative_intensity": null, "raman_active": true, "kinetic_energy": "Sn 67%, S 33%"}, {"frequency_cm-1": 46, "symmetry": "A1g", "relative_intensity": null, "raman_active": true, "kinetic_energy": "Sn 66%, S 34%"}, {"frequency_cm-1": 200, "symmetry": "Eu (⊥ c)", "relative_intensity": 0, "raman_active": false, "kinetic_energy": "S 100%"}, {"frequency_cm-1": 204, "symmetry": "Eg", "relative_intensity": null, "raman_active": true, "kinetic_energy": "S 95%"}, {"frequency_cm-1": 209, "symmetry": "Eu (⊥ c)", "relative_intensity": 100, "raman_active": false, "kinetic_energy": "S 65%, Sn 35%", "motion": "stretches Sn–S"}, {"frequency_cm-1": 216, "symmetry": "Eg", "relative_intensity": null, "raman_active": true, "kinetic_energy": "S 73%, Sn 27%", "motion": "stretches Sn–S"}, {"frequency_cm-1": 312, "symmetry": "A2u (∥ c)", "relative_intensity": 0, "raman_active": false, "kinetic_energy": "S 100%"}, {"frequency_cm-1": 318, "symmetry": "A1g", "relative_intensity": null, "raman_active": true, "kinetic_energy": "S 100%"}, {"frequency_cm-1": 345, "symmetry": "A2u (∥ c)", "relative_intensity": 6, "raman_active": false, "kinetic_energy": "S 65%, Sn 35%", "motion": "stretches Sn–S"}, {"frequency_cm-1": 362, "symmetry": "A1g", "relative_intensity": null, "raman_active": true, "kinetic_energy": "S 66%, Sn 34%", "motion": "stretches Sn–S"}]}, "ground_state": {"method": "r²SCAN+rVV10", "program": "dft", "energy_above_hull_meV_per_atom": 0, "magnetic_order": "none"}, "notes_on_the_results": {"notes": ["The Born charges, as means over directions and each element's atoms, are 3.83 for Sn and −1.91 for S. A line's dipole needn't follow from the mean Born charges, since their principal values run from 1.73 to 4.88 for Sn and from −2.46 to −0.85 for S."]}, "run_times": {"this_property": ["r²SCAN+rVV10 finite-difference Γ-point phonons with their ground state (6 atoms, 121 k-points): 14 s on 16 vCPUs (Intel Xeon).", "r²SCAN DFPT permittivity and Born charges with their ground state (6 atoms, 121 k-points, further k-points of its own for the field's response): 33 s on 4 vCPUs (AMD EPYC).", "Together these used 5.9 vCPU-minutes."]}}